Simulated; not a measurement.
{"title": "The residual resistivity of amorphous W36Si54N10", "composition, at.%": {"W": 35.7, "Si": 54.3, "N": 10.0}, "series": ["The residual resistivity of amorphous W–Si–N with W:Si about 2:3", "The residual resistivity of amorphous W–Si–N with about 10 at.% N"], "method": "The Kubo–Greenwood formula, summed by our own script on the levels and velocities of plane-wave PAW DFT in VASP 6.6.1, in r²SCAN, PBEsol and LDA, all on structures that PBEsol relaxed at 520 eV on 2×2×2 k-points. Each method has one self-consistent run on each cell, on 8 other inequivalent k-points, at 400 eV, with a Gaussian smearing of 0.1 eV and the PBE PAW datasets N, Si and W. The runs have no spin, and no moments were tried. A periodic cell conducts perfectly by itself, so each one's conductivity, as a mean over directions, was summed with an added scattering rate η of 0.1 to 0.5 eV (a Lorentzian's half width), and fitted to 1/(ρ + aη) + cη. The result is the cells' mean ρ, and the extrapolation is our own. The atoms are at rest, so it leaves out phonons, as well as grain boundaries, surfaces, spin–orbit coupling and localisation beyond the cell.", "structures found by": "Three glasses of 140 atoms in a cube were quenched on the learned potential PET-MAD-XS, which has no spin, with every mass set to 40 u. Each random packing was held at 4200 K for 4 ps, cooled to 1260 K at a fixed volume, in 20 ps, and then further at zero pressure. The learned potential PET-MAD relaxed its atoms, and PBEsol then relaxed those and its volume. That is a far faster quench than any real one, and a deposited film may be less dense, differently ordered, partly crystalline or of several phases.", "our tests": "We haven't tested the size of the glass's cell, or the speed of its quench.", "lab check": "This method missed its lab check on glasses. r²SCAN (or PBEsol, for one with moments) was off by a factor of 1.5 on average, where our limit for passing is 1.35, against the measured resistivities of 14 amorphous alloys of transition metals with Si, Al or N. It was too low for 12 of them, and sevenfold too low for the richest in Si. It also put two of Ti with Si in the wrong order, among three pairs that differ only in composition. All were of two elements, only one had N, and none had Cu, Ru, Rh, Ir, B, C, O or two transition metals.", "doubts": ["In our lab check, glasses with 65% of Si or more came out too low, by up to sevenfold.", "Some of these results are doubtful; see the notes after them."], "results": {"r²SCAN": {"the residual resistivity, in µΩ·cm": 307, "the same from each cell alone, µΩ·cm": [315, 308, 298], "the same from η of 0.2 to 0.6 eV, µΩ·cm": 298, "states at the Fermi level, per eV and atom": 0.35}, "PBEsol": {"the residual resistivity, in µΩ·cm": 281, "the same from each cell alone, µΩ·cm": [284, 284, 274], "the same from η of 0.2 to 0.6 eV, µΩ·cm": 273, "states at the Fermi level, per eV and atom": 0.39}, "LDA": {"the residual resistivity, in µΩ·cm": 279, "the same from each cell alone, µΩ·cm": [281, 283, 273], "the same from η of 0.2 to 0.6 eV, µΩ·cm": 271, "states at the Fermi level, per eV and atom": 0.39}}, "the methods' range, as % of their mean": 10, "each element's rough share of the states at the Fermi level within the atoms' spheres, in r²SCAN, %": {"W": 84, "Si": 14, "N": 3}, "the relaxed cells, in PBEsol": {"density, g/cm³": 9.66, "shortest and typical distance from an atom of the first element to the nearest of the second, Å": {"N–N": [2.45, 2.88], "N–W": [1.93, 2.05], "N–Si": [1.69, 1.78], "W–W": [2.55, 2.78], "W–Si": [2.37, 2.48], "Si–Si": [2.3, 2.47]}}, "the first cell": {"vectors, Å": [[12.548, 0.0, 0.0], [0.0, 12.548, 0.0], [0.0, 0.0, 12.548]], "atoms, Å": [["N", 9.38, 7.3, 0.55], ["N", 7.15, 2.15, 1.48], ["N", 4.58, 0.73, 3.55], ["N", 11.2, 10.46, 3.27], ["N", 11.19, 2.0, 2.02], ["N", 3.74, 8.56, 7.46], ["N", 6.23, 3.84, 7.36], ["N", 9.26, 2.63, 0.04], ["N", 4.38, 5.78, 8.09], ["N", 9.04, 11.86, 0.34], ["N", 11.64, 4.7, 12.51], ["N", 2.7, 8.17, 11.06], ["N", 6.2, 12.26, 8.04], ["N", 1.87, 6.74, 6.86], ["Si", 1.71, 7.23, 9.99], ["Si", 7.67, 10.75, 0.46], ["Si", 4.2, 5.39, 0.77], ["Si", 8.57, 3.31, 1.51], ["Si", 4.6, 10.83, 5.32], ["Si", 5.5, 8.88, 7.45], ["Si", 5.45, 11.68, 0.93], ["Si", 12.54, 7.42, 12.22], ["Si", 9.52, 9.49, 3.59], ["Si", 3.39, 11.6, 8.91], ["Si", 6.1, 9.84, 2.35], ["Si", 0.36, 7.54, 7.49], ["Si", 4.24, 5.29, 3.33], ["Si", 4.36, 8.69, 1.16], ["Si", 12.02, 9.86, 10.43], ["Si", 0.06, 5.53, 1.21], ["Si", 4.68, 0.11, 7.12], ["Si", 8.03, 9.09, 8.32], ["Si", 8.64, 5.38, 5.99], ["Si", 3.15, 6.98, 8.04], ["Si", 1.29, 9.89, 8.71], ["Si", 9.09, 11.48, 7.95], ["Si", 10.17, 2.56, 5.49], ["Si", 2.26, 2.46, 6.46], ["Si", 10.88, 5.27, 3.06], ["Si", 5.31, 1.75, 10.13], ["Si", 11.52, 8.03, 5.67], ["Si", 2.1, 11.83, 6.76], ["Si", 6.57, 3.01, 4.37], ["Si", 9.66, 1.4, 7.62], ["Si", 1.11, 0.69, 8.51], ["Si", 8.88, 12.26, 2.74], ["Si", 0.46, 1.28, 4.99], ["Si", 7.36, 11.26, 4.22], ["Si", 12.2, 12.19, 12.37], ["Si", 2.74, 7.04, 2.14], ["Si", 7.22, 1.1, 8.53], ["Si", 11.12, 10.98, 5.02], ["Si", 1.8, 2.2, 3.18], ["Si", 12.54, 6.95, 3.85], ["Si", 0.93, 4.59, 4.36], ["Si", 6.48, 7.73, 12.49], ["Si", 8.02, 5.87, 8.34], ["Si", 0.59, 1.5, 11.04], ["Si", 0.96, 11.84, 1.89], ["Si", 9.19, 7.45, 9.93], ["Si", 11.06, 9.57, 8.13], ["Si", 3.5, 2.53, 8.65], ["Si", 2.52, 11.03, 0.15], ["Si", 7.93, 2.27, 11.4], ["Si", 5.76, 7.91, 9.72], ["Si", 0.99, 11.58, 4.42], ["Si", 2.92, 9.44, 6.15], ["Si", 7.38, 6.2, 4.01], ["Si", 11.04, 2.5, 9.29], ["Si", 9.35, 4.34, 10.14], ["Si", 12.53, 9.34, 2.66], ["Si", 1.48, 3.58, 12.46], ["Si", 11.9, 5.12, 8.45], ["Si", 5.22, 7.1, 4.88], ["Si", 3.67, 2.9, 1.0], ["Si", 6.66, 0.66, 5.49], ["Si", 11.44, 12.0, 9.36], ["Si", 1.53, 8.91, 4.31], ["Si", 2.28, 8.45, 0.17], ["Si", 6.84, 5.37, 0.29], ["Si", 3.1, 11.04, 3.25], ["Si", 5.07, 5.33, 9.62], ["Si", 8.56, 1.66, 3.91], ["Si", 9.51, 11.05, 11.16], ["Si", 11.81, 12.39, 6.97], ["Si", 5.61, 5.43, 6.85], ["Si", 3.62, 4.37, 5.52], ["Si", 2.88, 4.36, 10.59], ["Si", 5.19, 9.72, 11.59], ["Si", 6.96, 12.38, 10.96], ["W", 7.14, 6.14, 10.62], ["W", 3.03, 0.58, 4.81], ["W", 10.34, 8.76, 11.91], ["W", 4.23, 2.76, 3.53], ["W", 2.47, 6.53, 4.66], ["W", 8.85, 4.08, 3.88], ["W", 10.41, 10.65, 1.34], ["W", 5.97, 3.8, 1.98], ["W", 0.46, 1.65, 1.17], ["W", 3.61, 9.15, 9.58], ["W", 1.29, 4.77, 6.71], ["W", 5.78, 1.51, 0.09], ["W", 1.29, 11.65, 10.49], ["W", 11.77, 2.97, 3.62], ["W", 3.02, 1.85, 11.38], ["W", 7.74, 2.7, 6.58], ["W", 0.27, 9.85, 0.34], ["W", 8.65, 5.83, 1.84], ["W", 11.69, 7.45, 9.7], ["W", 1.15, 3.17, 9.08], ["W", 10.29, 0.91, 0.62], ["W", 11.08, 7.49, 1.79], ["W", 11.38, 5.15, 5.76], ["W", 9.62, 7.13, 4.4], ["W", 7.13, 8.82, 4.27], ["W", 11.16, 2.98, 11.62], ["W", 12.13, 2.49, 7.02], ["W", 7.65, 9.27, 10.92], ["W", 2.09, 4.53, 2.16], ["W", 9.74, 4.01, 7.69], ["W", 5.85, 6.88, 2.2], ["W", 9.3, 12.51, 5.62], ["W", 0.41, 5.24, 10.86], ["W", 6.89, 10.8, 6.66], ["W", 7.23, 7.42, 6.51], ["W", 7.08, 3.62, 9.26], ["W", 10.21, 5.93, 11.87], ["W", 10.07, 7.06, 7.51], ["W", 4.03, 8.83, 3.66], ["W", 3.4, 0.46, 1.79], ["W", 11.35, 0.16, 3.12], ["W", 9.43, 9.49, 6.15], ["W", 4.94, 2.45, 6.42], ["W", 8.32, 8.65, 1.61], ["W", 6.38, 0.76, 2.79], ["W", 5.3, 3.84, 11.56], ["W", 4.23, 12.0, 11.24], ["W", 5.97, 10.62, 9.3], ["W", 9.28, 0.64, 9.95], ["W", 0.4, 10.01, 6.38]]}, "notes_on_the_results": {"doubts": ["Above about 300 µΩ·cm, localisation and the functionals' too small gaps matter, so the true value may be far higher.", "Its Si atoms have on average 0.3 N within 2.2 Å. So fast a quench keeps much of the melt's chemical order, and a real film may have more such bonds, and another resistivity."]}, "run_times": ["melting and quenching, on the learned potential PET-MAD-XS, 3 runs (140 atoms): 767 to 827 s each on 4 vCPUs (Intel Xeon).", "relaxations with the learned potential PET-MAD, and not DFT, 3 runs (140 atoms): 26 to 31 s each on 4 vCPUs (Intel Xeon).", "PBEsol relaxation, in VASP, 6 runs (140 atoms): 893 to 2,259 s each on 32 vCPUs (AMD EPYC, Intel Xeon).", "r²SCAN single point with optical matrix elements, in VASP, 3 runs (140 atoms): 655 to 1,105 s each on 32 vCPUs (AMD EPYC).", "PBEsol single point with optical matrix elements, in VASP, 3 runs (140 atoms): 408 to 533 s each on 32 vCPUs (AMD EPYC, Intel Xeon).", "LDA single point with optical matrix elements, in VASP, 3 runs (140 atoms): 467 to 768 s each on 32 vCPUs (AMD EPYC, Intel Xeon)."]}